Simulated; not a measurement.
{"property": "binding energies and charge levels of a defect pair", "host": "silicon", "formula": "Si", "space_group": "Fd-3m", "defect": "C on a site of Si next to In on a site of Si", "symbol": "C_Si–In_Si", "method": "The defects' values and the gaps are calculated by DFT, and not measured. The main ones are the hybrid HSE06's, with r²SCAN's beside them where those were obtained. The program is the DFT code, a plane-wave PAW code, at 420 eV, with one mean-value k-point in each supercell. In every functional the cell is held at r²SCAN's lattice, and the host's sites and the distances between them are r²SCAN's. At each charge r²SCAN relaxed many starts in the small cell (sites, bonds made or broken, spins and random moves), and the best of those in the main cell. HSE06 then relaxed the best few at the charges that might be stable, with further starts where a carrier might settle on one atom. In the main cell the lowest states' energies add r²SCAN's change from that k-point to a 2×2×2 mesh. Charged cells have Kumagai and Oba's correction (Phys. Rev. B 89, 195205), by our own code, with the static permittivity. Band edges are the perfect crystal's in the same functional, a hybrid's from a coarse mesh plus r²SCAN's change to a fine one, and they aren't shifted to the measured gap. As a check of the size, r²SCAN's lowest structures were relaxed again in the large cell. There is no spin–orbit coupling, dispersion term or vibrational energy. Each run's spin is collinear and fixed. Open shells with no net spin were tried only on dangling bonds in a covalent crystal, or where some moments had turned over by themselves. Holes on separate anions were mostly tried only with parallel spins, so their net spin is undecided.", "known_error": "Against 60 measured levels of pairs, most of them in Si and none a deep one in an oxide, this method's HSE06 missed by 0.09 eV on average and by at most 0.42, so close levels or spins may be in the wrong order, and 14 of the 60 came out metastable or at or beyond a band's edge. Against 18 measured binding energies HSE06 missed by 0.21 eV on average and by at most 0.74, nearly always binding too strongly. Other functionals' values weren't checked against measurements. Levels in wide-gap oxides and nitrides are probably less sure, since they move with the share of exact exchange. The large cell moved about 95% of r²SCAN's levels and bindings by 0.09 eV or less, though it tends to move a layered host's further. Searching 61 defects again, with three times the random moves, found a lower state in HSE06 for 5 of them, by 0.2 to 0.5 eV, and at 7 of 183 stable charges.", "definitions": "The two parts are nearest neighbours of their kinds of site, and an interstitial lies beside its partner or on an atom beside it. A binding energy is the separate parts' energy less the pair's, so it's positive where they attract. At a fixed charge the parts share it in the cheapest way that their counted states allow, which may leave a hole (h⁺) or an electron (e⁻) to the crystal. At a given Fermi level each has its own stable charge, and electrons come and go at that level. A neutral defect is the lowest of its neutral state and its charged ones with their carriers given to the crystal, at the band's edge or self-trapped. Each charge has the lowest sites, shape and spin that were found for it, so a level may join states on unlike sites. Levels are thermodynamic. Stable charges, structures and unlabelled values are HSE06's. A level at or just beyond an edge is of a localised state, and may lie inside the real gap, above all where HSE06's is too narrow. Another functional's values are for the same charges, from its own valence band, and may lie outside its own gap. They're left out where no such state was obtained in it, or its lowest isn't counted. A state isn't counted if a carrier has over 30% of its weight spread on the far half of the atoms, so shallow, hydrogen-like levels are missing, and such a donor or acceptor shows as charged across the gap. Nor is one in which the host breaks down at an extreme charge, by joining its anions with more holes than the parts bring or by further atoms leaving their sites, though most that have a milder charge's shape do count, as do most pairs with v_O at +2. Such states weren't searched in full. A state's energy is its cell's less the perfect cell's, with its electrons exchanged at the valence band's top and no reservoir for its atoms. Its nearest atoms are in Å from its middle. An atom's moment is the spin in its share of the cell, which can be a neighbour's dangling bond's. A small v is a vacancy.", "notes_with_values_in_HSE06_unless_they_name_another_method": [], "band_gap_eV": {"HSE06": 1.14, "r2SCAN": 0.77}, "binding_energies": {"at_fixed_charge": [{"reaction": "C_Si(0) + In_Si(0) → C_Si–In_Si(0)", "binding_eV": {"HSE06": 0.66}}, {"reaction": "C_Si(0) + In_Si(-1) → C_Si–In_Si(-1)", "binding_eV": {"HSE06": 0.69, "r2SCAN": 0.7, "r2SCAN_in_the_large_cell": 0.68}}], "by_fermi_level_in_HSE06": [{"fermi_level": "the valence band's top", "reaction": "C_Si(0) + In_Si(0) → C_Si–In_Si(0)", "binding_eV": {"HSE06": 0.66}}, {"fermi_level": "mid-gap", "reaction": "C_Si(0) + In_Si(-1) → C_Si–In_Si(-1)", "binding_eV": {"HSE06": 0.69}}, {"fermi_level": "the conduction band's bottom", "reaction": "C_Si(0) + In_Si(-1) → C_Si–In_Si(-1)", "binding_eV": {"HSE06": 0.69}}], "between_neutral_defects_in_HSE06": {"binding_eV": {"HSE06": 0.66}, "with_their_carriers_in_the_crystal": []}, "further_apart_in_r2SCAN": {"charge": -1, "about": "Some pairings beyond nearest neighbours, on the nearest pair's kinds of site, each relaxed once at its spin, with no search. A negative energy means that it's bound more strongly.", "pairings": [{"sites_apart_Å": 3.85, "energy_above_the_nearest_pair_eV": {"r2SCAN": 0.58}}, {"sites_apart_Å": 4.52, "energy_above_the_nearest_pair_eV": {"r2SCAN": 0.75}}, {"sites_apart_Å": 5.45, "energy_above_the_nearest_pair_eV": {"r2SCAN": 0.7}}]}}, "stable_charges_in_HSE06": [0, -1], "charge_transition_levels": [{"transition": "(0/-1)", "above_valence_band_eV": {"HSE06": 0.11}, "below_conduction_band_in_HSE06_eV": 1.04}], "parts_alone": {"C_Si": {"stable_charges_in_HSE06": [0], "charge_transition_levels": []}, "In_Si": {"stable_charges_in_HSE06": [0, -1], "charge_transition_levels": [{"transition": "(0/-1)", "above_valence_band_eV": {"HSE06": 0.14}, "below_conduction_band_in_HSE06_eV": 1.01}]}}, "states": [{"method": "HSE06, with r²SCAN's change to the finer mesh in its energy", "charge": 0, "stable_for_fermi_levels_eV": [0.0, 0.11], "net_spin_μB": 1, "structure": "One C lies on a 4-fold site of Si, with 3 Si at 1.95 Å and 1 In at 2.28 Å. One In lies 0.35 Å from a 4-fold site of Si, with 1 C at 2.28 Å and 3 Si at 2.56 to 2.62 Å. Those two atoms are 2.28 Å apart. Its largest moments, in μB, are 0.13 on Si, 0.13 on Si and 0.10 on In.", "energy_eV": {"HSE06": -4577.304}, "of_which_Kumagai_Oba_correction_eV": 0, "nearest_atoms": ["C -0.66 0.64 0.66", "In 0.66 -0.64 -0.66", "Si -1.72 -0.61 1.72", "Si -1.72 1.70 -0.59", "Si 0.59 1.70 1.71", "Si 2.26 0.57 -2.26", "Si 2.24 -2.32 0.58", "Si -0.58 -2.32 -2.25"]}, {"method": "HSE06, with r²SCAN's change to the finer mesh in its energy", "charge": -1, "stable_for_fermi_levels_eV": [0.11, 1.14], "net_spin_μB": 0, "structure": "One C lies on a 4-fold site of Si, with 3 Si at 1.94 Å and 1 In at 2.30 Å. One In lies 0.32 Å from a 4-fold site of Si, with 1 C at 2.30 Å and 3 Si at 2.56 to 2.57 Å. Those two atoms are 2.30 Å apart.", "energy_eV": {"HSE06": -4577.198}, "of_which_Kumagai_Oba_correction_eV": 0.092, "nearest_atoms": ["C -0.66 0.67 0.66", "In 0.66 -0.67 -0.66", "Si -1.71 1.71 -0.60", "Si 0.60 1.71 1.71", "Si -1.71 -0.60 1.71", "Si 2.25 -2.25 0.59", "Si -0.59 -2.25 -2.25", "Si 2.25 0.59 -2.25"]}], "search": {"charges_tried": [-3, -2, -1, 0, 1], "r2SCAN_relaxations_in_the_small_cell": 208, "r2SCAN_relaxations_in_the_main_cell": 5, "HSE06_relaxations": 2}, "host_crystal": {"lattice": "relaxed in r²SCAN", "primitive_cell_Å": ["0.0000 2.7221 -2.7221", "-2.7221 -2.7221 0.0000", "0.0000 2.7221 2.7221"], "atoms_Å": ["Si -2.0415 0.6805 -2.0416", "Si -0.6805 2.0416 2.0416"], "static_permittivity_in_r2SCAN_xx_yy_zz": [11.7, 11.7, 11.7], "supercells": {"small": {"atoms": 64, "nearest_image_Å": 10.9}, "main": {"atoms": 216, "nearest_image_Å": 16.3, "matrix": [[-3, -6, -3], [-3, 0, 3], [-3, 0, -3]], "k_point": [0.23, -0.23, -0.25]}, "large": {"atoms": 512, "nearest_image_Å": 21.8}}}, "run_times": ["search of many r²SCAN relaxations, four at a time, in the small cell, 8 runs (64 atoms): 492 to 1,404 s each on 16 vCPUs (AMD EPYC).", "r²SCAN relaxation, in the main cell, 9 runs: 70 to 207 s each on 8 vCPUs (AMD EPYC).", "HSE06 band edges, in the primitive cell (2 atoms): 7 s on 32 vCPUs (AMD EPYC).", "r²SCAN band edges, in the primitive cell, 2 runs (2 atoms): 6 to 14 s each on 32 vCPUs (AMD EPYC).", "HSE06 relaxation, in the main cell, 3 runs: 7 to 17 s each on one H100.", "r²SCAN single point, in the main cell on 2×2×2 k-points, 8 runs: 84 to 271 s each on 16 vCPUs (AMD EPYC).", "r²SCAN single point, in the main cell, 2 runs: 62 to 130 s each on 8 vCPUs (AMD EPYC).", "r²SCAN relaxation, in the large cell: 113 s on 32 vCPUs (AMD EPYC).", "r²SCAN relaxation, in the large cell, 2 runs: 11 to 14 s each on one H100."]}